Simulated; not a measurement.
{"formula": "SrBi2HfO6", "space_group": "R3", "property": "effective masses", "method": {"name": "r²SCAN without spin–orbit coupling or phonons, as the bare bands' conductivity masses, averaged over each edge's carriers at 300 K", "program": "The DFT code and BoltzTraP2 26.3.1"}, "notes": ["A carrier's mass is the harmonic mean over directions.", "The distance to the next band is the least at one k-point, among the states within 0.1 eV of the edge.", "Spin–orbit coupling on its heavy atoms can change the masses markedly.", "Coordinates of k are in the reciprocal axes of the conventional cell.", "The remaining notes are on the crystal's structure and ground state.", "With spin–orbit coupling a gap in r²SCAN is usually too narrow, so it needn't be nearer the real one than the gap without."], "caution": "Some of these results are doubtful; see the notes after them.", "values": {"electron_mass_mₑ": 0.99, "electron_masses_by_direction_mₑ": {"in the ab plane": 1.2, "along c": 0.74}, "electron_density_of_states_mass_mₑ": 2.7, "effective_density_of_conduction_states_at_300_K_per_cm3": 1.1e+20, "conduction_bottom_at": "zone-boundary point k = (0, 0.5, 1)", "distance_to_the_next_conduction_band_eV": 0.46, "hole_mass_mₑ": 6.2, "hole_masses_by_direction_mₑ": {"in the ab plane": 4.8, "along c": 15}, "hole_density_of_states_mass_mₑ": 14, "effective_density_of_valence_states_at_300_K_per_cm3": 1.4e+21, "valence_top_at": "near k = (0.65, −0.41, 0.61)", "distance_to_the_next_valence_band_eV": 0.25}, "structure": {"cell": {"a": 6.014, "c": 15.065}, "sites": [["Sr", "3a", 0, 0, 0], ["Bi", "3a", 0, 0, 0.2216], ["Bi", "3a", 0, 0, 0.7212], ["Hf", "3a", 0, 0, 0.5128], ["O", "9b", 0.0681, 0.3282, 0.1224], ["O", "9b", 0.0783, 0.6708, 0.2823]], "relaxed_in": "r²SCAN", "starting_structure": "a calculated one from the Alexandria database"}, "ground_state": {"method": "r²SCAN", "program": "dft", "energy_above_hull_meV_per_atom": 103, "magnetic_order": "none"}, "notes_on_the_results": {"notes": ["The remaining notes are on the crystal's structure and ground state.", "Without spin–orbit coupling, a wide gap in r²SCAN of an oxide of Bi is typically within about 10% of the measured edge of absorption."], "on_the_method": {"known_error": "We have no test on bands as narrow as its holes', whose masses depend strongly on the functional, and whose real carriers often hop as small polarons."}}, "run_times": {"this_property": ["r²SCAN single point with band energies, 2 runs (10 atoms, 4×4×4 k-mesh): 8 s (bands at 1 k-point) and 18 s (bands at 60 k-points) on 4 vCPUs (AMD EPYC).", "r²SCAN single point with band energies, 4 runs (10 atoms, 4×4×4 k-mesh): from 11 s (bands at 264 k-points) to 18 s (bands at 320 k-points) on 16 vCPUs (AMD EPYC), summing to 57 s.", "BoltzTraP2, band interpolation and Boltzmann transport (10 atoms, 4 bands, 565 irreducible k-points): 8 s on 4 vCPUs (AMD EPYC).", "Together these used 17 vCPU-minutes."]}}